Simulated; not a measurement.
{"formula": "MgCuGa", "space_group": "Pnma", "property": "relaxed structure and formation energy", "method": {"name": "r²SCAN", "program": "dft", "known_error": "On alloys and other crystals with few anions or none in our tests, it missed measured formation enthalpies by 0.05 eV per atom and volumes by 1.5% on average. Its competing phases and elements may have used any of our builds. Put on one zero, their energies agreed within 0.13 meV per atom in nine of ten, but about one magnetic run in fifty ended in another state."}, "notes": ["The hull is built from a list of measured and predicted phases of these elements, in the same method. Most of those were relaxed by a learned potential and then loosely by DFT, which in a few left the potential's cell as it was.", "In our tests the cohesive energies of 22 transition metals missed by 0.4 eV per atom on average, and a compound carries its elements' errors in proportion.", "The states at the Fermi level are averaged over about 0.1 eV.", "The formation energy is relative to hcp Mg, fcc Cu and α-Ga."], "structure": {"cell": {"a": 6.291, "b": 3.969, "c": 7.601}, "sites": [["Mg", "4c", 0.0262, 0.25, 0.1743], ["Cu", "4c", 0.2759, 0.25, 0.8563], ["Ga", "4c", 0.1561, 0.25, 0.5485]], "relaxed_in": "r²SCAN", "before_relaxation": {"source": "a calculated one from the Alexandria database", "space_group": "Pnma", "cell": {"a": 6.505, "b": 3.875, "c": 7.81}, "sites": [["Mg", "4c", 0.0264, 0.25, 0.1725], ["Cu", "4c", 0.2737, 0.25, 0.8559], ["Ga", "4c", 0.1515, 0.25, 0.5528]]}}, "values": {"formation_energy_eV_per_atom": -0.186, "energy_above_hull_meV_per_atom": 38, "cohesive_energy_eV_per_atom": 3.0, "band_gap_eV": 0.0, "states_at_fermi_level_per_eV_per_atom": 0.29, "unenhanced_sommerfeld_coefficient_mJ_per_K2_per_mol_of_atoms": 0.68, "density_g_per_cm3": 5.51, "volume_Å3_per_atom": 15.82, "magnetic_order": "none", "dimensions_of_bonding": 3, "is_polar": false, "nearest_neighbours_Å": {"Cu–Ga": 2.46, "Mg–Cu": 2.72}, "neighbours": {"Mg": "5 Cu (2 at 2.72, 2 at 2.76 and 1 at 2.88 Å), 6 Ga at 2.88 to 3.11 Å and 4 Mg (2 at 3.33 and 2 at 3.35 Å)", "Cu": "4 Ga (1 at 2.46 and 3 at 2.50 Å) and 5 Mg (2 at 2.72, 2 at 2.76 and 1 at 2.88 Å)", "Ga": "4 Cu (1 at 2.46 and 3 at 2.50 Å), 6 Mg at 2.88 to 3.11 Å and 2 Ga at 2.89 Å [distorted cuboctahedron]"}, "shortest_distances_of_other_pairs_Å": {"Cu–Cu": 3.54}, "lowest_mixture_of_other_formulas": [{"formula": "Mg2Cu3Ga", "space_group": "P6_3/mmc", "share_of_atoms": 0.5, "formation_energy_eV_per_atom": -0.238, "structure_is_from": "Alexandria"}, {"formula": "MgCuGa2", "space_group": "Cmcm", "share_of_atoms": 0.333, "formation_energy_eV_per_atom": -0.187, "structure_is_by_analogy": true}, {"formula": "MgGa", "space_group": "Cmcm", "share_of_atoms": 0.167, "formation_energy_eV_per_atom": -0.173, "structure_is_by_analogy": true}], "energy_above_that_mixture_meV_per_atom": 24}, "notes_on_the_results": {"notes": ["DFT reaches this structure both by itself and after a learned potential has taken the relaxation's first steps. No distortion of lower symmetry was looked for, except any that an order of spins or orbitals brings, so the crystal may be unstable against one.", "The crystal lies 38 meV per atom above another structure of this formula, one from our own calculations in space group Cmcm. That structure has a formation energy of −0.224 eV per atom and 15.3 Å³ per atom, and is listed with 12 atoms in its primitive cell. On its own mesh of k-points, that structure's gap is zero in r²SCAN.", "The relaxed crystal is itself among the listed phases, one from Alexandria.", "No lower state came from starting with parallel spins."]}, "run_times": {"relaxation_and_ground_state": ["The learned potential PET-MAD, first guess at the structure, which DFT may not use (12 atoms): 14 s on 4 vCPUs (AMD EPYC).", "r²SCAN single point, 5 runs (12 atoms): from 12 s (200 k-points, light settings) to 24 s (200 k-points, spin-polarised, light settings) on 4 vCPUs (Intel Xeon), summing to 96 s.", "r²SCAN single point (12 atoms, 480 k-points): 12 s on 16 vCPUs (Intel Xeon).", "r²SCAN relaxation, 2 runs (12 atoms): 22 s (210 k-points, 13 steps) and 24 s (480 k-points, 7 steps) on 16 vCPUs (Intel Xeon).", "r²SCAN relaxation (12 atoms, 72 k-points, 7 steps): 25 s on 4 vCPUs (Intel Xeon).", "r²SCAN single point with band energies (12 atoms, 240 k-points, bands at 220 k-points): 15 s on 16 vCPUs (Intel Xeon).", "Together these used 28 vCPU-minutes."]}}